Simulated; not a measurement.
{"formula": "Ca2ZrTiGe2O10", "space_group": "P-1", "property": "surface energy and band edges", "of": {"face": "(1 0 0)", "termination": "O, with CaGeO at 1.46 Å beneath it as cut"}, "method": {"name": "r²SCAN on a slab", "program": "dft"}, "notes": ["The cut isn't flat, but goes round some atoms.", "The cut breaks 14.8 Ca–O (2.39 to 2.62 Å) and 4.9 Ti–O (2.02 Å) bonds per nm², for the two new faces together.", "The slab is bare and stoichiometric. A learned potential (PET-OMat) chose its cut and starting positions, from which r²SCAN relaxed it.", "The remaining notes are on the crystal's structure and ground state.", "In a wide-gap oxide of Ti, V, Nb, Ta, Mo or W, the gap in r²SCAN is typically 0 to 15% below the measured edge of absorption, by our tests."], "caution": "Some of these results are doubtful; see the notes after them.", "structure": {"cell": {"a": 5.479, "b": 5.728, "c": 7.316, "alpha": 104.93, "beta": 101.63, "gamma": 107.1}, "sites": [["Ca", "2i", 0.3356, 0.6772, 0.7063], ["Zr", "1a", 0, 0, 0], ["Ti", "1b", 0, 0, 0.5], ["Ge", "2i", 0.3248, 0.6865, 0.2538], ["O", "2i", 0.0921, 0.9405, 0.7389], ["O", "2i", 0.0769, 0.6773, 0.3764], ["O", "2i", 0.2855, 0.3766, 0.1091], ["O", "2i", 0.3187, 0.8858, 0.1101], ["O", "2i", 0.3821, 0.2315, 0.55]], "relaxed_in": "r²SCAN", "starting_structure": "a calculated one from the Materials Project", "slab": {"atoms": 48, "thickness_A": 15.0, "surface_cell": {"a": 5.73, "b": 7.32, "gamma": 104.9}}}, "values": {"surface_energy_J_per_m2": null, "ionisation_energy_eV": null, "electron_affinity_eV": null}, "ground_state": {"method": "r²SCAN", "program": "dft", "energy_above_hull_meV_per_atom": 5, "magnetic_order": "none"}, "notes_on_the_results": {"notes": ["More than 3.5 Å below the face, neighbouring atoms move 0.5 Å against each other as the slab relaxes, so it may no longer be a piece of this crystal. So its figures are unreliable, and none is given as a value."], "on_the_method": {"known_error": "None applies, since it gives no value."}}, "run_times": {"this_property": ["The learned potential PET-OMat, first guess at the structure, which DFT may not use (16 atoms): 11 s on 4 vCPUs (AMD EPYC).", "The learned potential PET-OMat, screening and relaxations of candidate slabs, 3 runs (at most 128 atoms): from 2.2 min (1 face) to 19 min (18 faces) on 16 vCPUs, summing to 24 min.", "r²SCAN relaxation in a fixed cell, 5 runs (cell with vacuum): from 34 s (48 atoms, 9 k-points, 7 steps) to 99 s (80 atoms, 9 k-points, 7 steps) on 16 vCPUs (AMD EPYC), summing to 4.4 min.", "r²SCAN single point, 8 runs (cell with vacuum): from 15 s (64 atoms, 4 k-points) to 54 s (80 atoms, 12 k-points) on 16 vCPUs (AMD EPYC), summing to 4.0 min.", "r²SCAN single point, 3 runs (16 atoms): from 11 s (60 k-points) to 17 s (72 k-points) on 4 vCPUs (AMD EPYC), summing to 43 s.", "r²SCAN single point with band energies, 2 runs (cell with vacuum): 93 s (96 atoms, 9 k-points, bands at 17 k-points) and 2.2 min (80 atoms, 12 k-points, bands at 29 k-points) on 16 vCPUs (AMD EPYC).", "r²SCAN single point with band energies, 2 runs (16 atoms, bands at 1 k-point): 9 s (36 k-points) and 12 s (48 k-points) on 4 vCPUs (AMD EPYC).", "HSE06 single point with band energies (16 atoms, 36 k-points, bands at 4 k-points): 19 s on 16 vCPUs (AMD EPYC).", "HSE06 single point, 2 runs (cell with vacuum): 70 s (48 atoms, 6 k-points) and 1.9 min (64 atoms, 4 k-points) on 16 vCPUs (AMD EPYC).", "Together these used 11 vCPU-hours.", "These runs were for 3 cuts of its faces together."]}}